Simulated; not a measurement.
{"material": "amorphous SiO₂/largely crystalline HfO₂ with an oxide layer of 50% Ge and 50% Y", "family": "dipole layers between amorphous silica and largely crystalline hafnia", "design": {"dopant": "Y", "codopant": "Ge", "share": 50}, "added_cations_1e14_per_cm2": {"Ge": 3.63, "Y": 3.63}, "method": "Learned potentials made this structure. NEP89 quenched the two films, and PET-MAD relaxed them, and then, with every mass set to 25 u, melted the middle of the stack at 5000 K, held it at 3200 K for 4.5 ps, cooled it to 1400 K in 9 ps and then to 100 K, and relaxed it. r²SCAN at 500 eV (PAW, Γ point, dipole correction) then relaxed it for up to 12 steps, towards 0.12 eV/Å. Atoms tagged 0 stayed where the potentials put them, and those tagged 2 moved as one body. The undoped stacks' and crystalline oxides' values were calculated beforehand in the DFT code, with the same PAW files. A threshold shift is the vacuum step of a blank, which is the same stack with a layer of HfO₂, less this stack's.", "check_against_measurements": "This method missed its check: for six elements, differences between mean shifts were 0.32 V off, where 0.25 was allowed and predicting no change gives 0.44. That supports a large change's direction, and not its size. The other quantities are unchecked. No measured shift was compared for Ge. Measured with Y alone, in other stacks: −0.14 V for 0.1 nm of its oxide, and −0.22 V for 0.7 nm (Zheng et al., IEEE Transactions on Electron Devices, 2022).", "limits": "There is no silicon channel, gate metal or fixed charge, and the layer was put at the interface by hand. The potentials have no explicit long-range electrostatics. PET-MAD's energies favour large dipoles more than r²SCAN's do, so it probably exaggerates differences between layers. The slab's free faces can set its gap. The melt's height is fixed by an assumed volume for each oxide, which the added thickness mostly repeats.", "note": "This is one small glass. Its step scatters from glass to glass by 0.6 to 1.2 V, depending on the layer, so only the mean of many is a prediction. A state's shares are as the DFT code divides it among the atoms, and another division would give other shares.", "zero_of_the_shifts": "The blank only adds HfO₂ to HfO₂, which should shift nothing, yet its vacuum step lies 0.26 ± 0.05 V from that of the stack with no layer, for an unknown cause. So the zero of these shifts is unsure by about that much, and those from the blank were mostly more negative than the measured ones. This layer's mean shift is negative from the blank and positive from the stack with no layer, so the calculation doesn't show which way it moves a threshold.", "threshold_shift_of_all_cells_V": {"mean": -0.162, "standard_error": 0.073, "cells": 127, "mean_from_the_stack_with_no_layer": 0.098}, "r2SCAN": {"vacuum_step_hafnia_less_silica_eV": -2.155, "slab_gap_eV": 3.118, "highest_filled_state_shares": {"O": 0.96, "Si": 0.03, "Hf": 0.0, "Ge": 0.0, "Y": 0.01}, "lowest_empty_state_shares": {"O": 0.59, "Si": 0.02, "Hf": 0.08, "Ge": 0.26, "Y": 0.05}, "threshold_shift_V": 0.859, "largest_force_left_eV_per_angstrom": 0.86, "dopants": {"Ge": {"effective_coordination_number": 3.95, "oxygen_bond_angstrom": 1.753, "share_of_its_oxygens_on_Si": 0.5, "share_of_its_oxygens_on_Hf": 0.5}, "Y": {"effective_coordination_number": 4.57, "oxygen_bond_angstrom": 2.218, "share_of_its_oxygens_on_Si": 0.44, "share_of_its_oxygens_on_Hf": 0.56}}, "Si_O_Si_bridges": 41, "oxygens_on_one_Si": 14, "O_O_bonds": 0}, "structure_from_the_learned_potentials": {"cell_angstrom": [10.5, 10.5, 29.0], "elements": "O O Si O O O O Si O O O Si O O O Si O Si Si O O O O O O O Si O Si Si O O O Si O O Si O Si O Si O O O O Si O O Si O Si O O O O Si O O Si O O Si Si O O Si Si O Si Si O O O O Hf O O O O O O O O O Hf Hf O Hf Hf O O Hf O Hf O O O Hf O Hf Hf O O O O O O Hf Hf O O O Hf Hf O O Hf O Hf O O Hf O O O Hf O O O O Hf Hf O Hf O O O Hf O O O O Hf Hf O Ge O O Ge O O O O O O Y Ge O O O O Y Ge Y Y O", "tags": "1000100110000110010010110010011010101111100110011111001110000100111100112212111222122212111221121121212122212211121212112222122111122211211121211111111111111111111111", "positions_angstrom": [[6.651, 9.522, 9.658], [10.329, 9.98, 5.438], [3.38, 1.358, 6.141], [6.757, 5.049, 8.334], [0.414, 9.254, 10.067], [6.169, 8.656, 5.637], [4.841, 9.188, 7.82], [10.045, 1.202, 12.261], [5.036, 9.988, 12.929], [3.032, 5.545, 5.212], [8.821, 7.913, 5.513], [7.364, 7.682, 6.181], [7.902, 3.769, 6.366], [7.206, 8.898, 12.291], [2.815, 2.312, 10.212], [0.332, 0.782, 6.256], [10.494, 8.426, 7.546], [4.031, 2.109, 9.166], [10.331, 9.633, 8.635], [9.469, 2.91, 8.362], [9.242, 4.401, 10.507], [4.723, 3.605, 8.962], [6.138, 5.208, 10.896], [4.85, 0.802, 9.678], [10.488, 4.592, 6.657], [1.016, 7.548, 5.247], [0.249, 4.918, 10.664], [3.54, 8.05, 5.875], [9.413, 3.357, 6.801], [2.672, 3.98, 14.003], [0.332, 7.372, 14.194], [0.295, 0.471, 7.859], [1.098, 3.856, 11.518], [10.304, 8.426, 5.916], [9.86, 9.07, 16.072], [1.853, 0.997, 5.82], [5.618, 8.744, 12.002], [5.683, 1.986, 14.064], [2.1, 2.586, 11.602], [6.211, 1.48, 16.851], [0.539, 5.929, 13.432], [9.912, 2.078, 5.934], [6.963, 6.157, 5.877], [7.183, 2.972, 9.855], [0.928, 5.013, 9.211], [3.625, 4.202, 5.978], [1.872, 6.428, 7.378], [5.387, 7.173, 12.628], [7.849, 8.643, 9.082], [4.617, 8.825, 10.676], [6.16, 4.228, 9.584], [4.433, 10.496, 15.293], [3.558, 1.579, 7.748], [3.666, 2.724, 5.289], [9.371, 1.8, 10.877], [5.112, 9.717, 9.369], [1.177, 1.38, 12.123], [4.324, 0.111, 5.674], [2.386, 6.914, 5.894], [5.187, 4.408, 6.346], [7.48, 7.823, 7.78], [5.583, 0.334, 14.191], [4.714, 9.126, 6.218], [2.556, 3.998, 7.202], [2.078, 5.469, 13.653], [6.45, 5.87, 12.382], [8.808, 2.944, 9.869], [0.264, 6.197, 11.794], [6.7, 4.818, 6.723], [1.29, 4.928, 7.614], [7.866, 6.447, 12.922], [8.468, 7.591, 10.086], [6.341, 5.653, 23.723], [1.091, 8.407, 21.963], [2.742, 3.243, 18.309], [1.083, 5.68, 21.771], [2.608, 7.144, 19.568], [8.089, 9.898, 17.955], [9.865, 4.523, 20.12], [4.595, 8.409, 21.951], [4.594, 0.434, 21.766], [6.341, 0.403, 23.719], [7.05, 10.309, 14.717], [2.839, 5.655, 23.717], [9.844, 9.527, 22.26], [8.089, 1.69, 23.356], [2.844, 4.594, 20.114], [8.09, 6.939, 23.353], [1.062, 0.698, 19.665], [9.682, 10.219, 12.659], [8.209, 4.54, 18.185], [4.591, 1.692, 23.35], [4.59, 3.158, 21.96], [4.663, 0.94, 19.79], [6.232, 4.592, 19.901], [9.841, 8.092, 23.788], [0.455, 7.12, 17.439], [8.109, 0.654, 19.688], [6.339, 8.094, 23.775], [4.501, 5.94, 19.594], [4.591, 6.944, 23.344], [4.342, 10.314, 18.017], [6.339, 2.844, 23.784], [8.261, 1.989, 18.076], [1.087, 3.155, 21.96], [9.838, 5.65, 23.723], [8.097, 8.404, 21.963], [9.747, 8.551, 18.349], [9.836, 4.274, 22.253], [9.838, 2.842, 23.781], [4.038, 5.08, 17.831], [3.959, 4.363, 14.918], [8.071, 5.917, 19.622], [2.837, 4.275, 22.253], [9.769, 9.761, 20.072], [2.844, 8.094, 23.774], [2.84, 8.755, 18.384], [9.844, 0.402, 23.732], [9.906, 3.25, 18.422], [8.095, 7.347, 18.083], [2.838, 2.843, 23.78], [2.844, 9.527, 22.249], [8.096, 0.428, 21.775], [4.592, 5.679, 21.768], [6.522, 1.85, 19.921], [1.089, 1.691, 23.352], [2.845, 0.403, 23.717], [3.168, 3.102, 12.735], [10.009, 4.882, 14.098], [6.315, 9.787, 19.947], [6.566, 3.224, 18.178], [6.341, 4.276, 22.254], [8.087, 3.151, 21.96], [1.088, 6.941, 23.352], [9.84, 1.823, 19.961], [6.244, 4.086, 16.236], [8.088, 5.678, 21.771], [1.029, 5.851, 19.632], [4.676, 2.642, 18.647], [4.556, 7.611, 18.091], [1.086, 0.432, 21.771], [2.524, 8.054, 16.187], [6.347, 9.527, 22.249], [6.443, 8.442, 18.247], [1.064, 9.703, 18.206], [5.611, 3.621, 14.698], [3.273, 2.202, 16.605], [6.306, 7.073, 19.756], [0.757, 7.954, 15.893], [9.545, 2.118, 13.566], [9.574, 2.798, 16.172], [2.768, 1.828, 19.881], [9.896, 7.068, 19.8], [8.759, 9.926, 8.729], [1.065, 4.539, 18.112], [7.58, 8.115, 14.359], [4.512, 1.032, 16.683], [6.215, 7.72, 16.08], [2.906, 9.812, 20.109], [1.022, 2.021, 18.109], [1.527, 3.156, 14.781], [8.348, 0.818, 16.176], [10.286, 3.248, 14.675], [4.405, 6.481, 16.171], [9.646, 8.376, 11.567], [6.086, 4.662, 13.413]]}, "structure_after_r2SCAN": {"cell_angstrom": [10.5, 10.5, 29.0], "elements": "O O Si O O O O Si O O O Si O O O Si O Si Si O O O O O O O Si O Si Si O O O Si O O Si O Si O Si O O O O Si O O Si O Si O O O O Si O O Si O O Si Si O O Si Si O Si Si O O O O Hf O O O O O O O O O Hf Hf O Hf Hf O O Hf O Hf O O O Hf O Hf Hf O O O O O O Hf Hf O O O Hf Hf O O Hf O Hf O O Hf O O O Hf O O O O Hf Hf O Hf O O O Hf O O O O Hf Hf O Ge O O Ge O O O O O O Y Ge O O O O Y Ge Y Y O", "tags": "1000100110000110010010110010011010101111100110011111001110000100111100112212111222122212111221121121212122212211121212112222122111122211211121211111111111111111111111", "positions_angstrom": [[6.604, 9.323, 9.769], [10.329, 9.98, 5.438], [3.38, 1.358, 6.141], [6.757, 5.049, 8.334], [0.65, 9.302, 9.955], [6.169, 8.656, 5.637], [4.841, 9.188, 7.82], [9.752, 0.972, 12.054], [4.277, 9.544, 12.668], [3.032, 5.545, 5.212], [8.821, 7.913, 5.513], [7.364, 7.682, 6.181], [7.902, 3.769, 6.366], [6.489, 8.305, 12.339], [2.837, 2.152, 10.26], [0.332, 0.782, 6.256], [10.494, 8.426, 7.546], [4.068, 2.059, 9.178], [10.331, 9.633, 8.635], [9.469, 2.91, 8.362], [9.135, 4.279, 10.484], [4.723, 3.605, 8.962], [6.067, 5.225, 10.801], [4.899, 0.736, 9.671], [10.488, 4.592, 6.657], [1.016, 7.548, 5.247], [0.166, 4.706, 10.565], [3.54, 8.05, 5.875], [9.413, 3.357, 6.801], [2.148, 3.629, 14.057], [-0.067, 7.144, 13.877], [0.295, 0.471, 7.859], [0.961, 3.587, 11.382], [10.304, 8.426, 5.916], [8.926, 8.43, 15.683], [1.853, 0.997, 5.82], [4.968, 8.286, 11.863], [5.17, 1.523, 13.786], [1.898, 2.276, 11.532], [5.136, 1.097, 16.735], [0.208, 5.661, 13.264], [9.912, 2.078, 5.934], [6.963, 6.157, 5.877], [7.078, 2.912, 9.781], [0.909, 4.963, 9.187], [3.625, 4.202, 5.978], [1.872, 6.428, 7.378], [4.461, 6.734, 12.306], [7.856, 8.55, 9.163], [4.348, 8.601, 10.367], [6.125, 4.22, 9.544], [3.49, 10.239, 14.884], [3.558, 1.579, 7.748], [3.666, 2.724, 5.289], [9.166, 1.624, 10.689], [5.104, 9.632, 9.353], [0.891, 1.08, 11.917], [4.324, 0.111, 5.674], [2.386, 6.914, 5.894], [5.187, 4.408, 6.346], [7.48, 7.823, 7.78], [4.79, -0.088, 13.912], [4.714, 9.126, 6.218], [2.556, 3.998, 7.202], [1.694, 5.195, 13.721], [5.669, 5.553, 12.357], [8.687, 2.862, 9.79], [0.225, 5.97, 11.654], [6.7, 4.818, 6.723], [1.29, 4.928, 7.614], [6.772, 5.895, 13.445], [8.635, 7.588, 10.173], [5.365, 5.406, 23.325], [0.115, 8.16, 21.564], [1.782, 2.996, 17.986], [0.107, 5.432, 21.373], [1.725, 6.877, 19.336], [7.202, 9.722, 17.495], [8.931, 4.31, 19.73], [3.619, 8.162, 21.552], [3.618, 0.187, 21.367], [5.366, 0.156, 23.32], [6.172, 9.867, 14.577], [1.863, 5.407, 23.319], [8.868, 9.28, 21.862], [7.114, 1.443, 22.957], [1.881, 4.344, 19.705], [7.114, 6.692, 22.954], [0.096, 0.465, 19.274], [9.34, 9.983, 12.384], [7.223, 4.347, 17.849], [3.615, 1.445, 22.951], [3.614, 2.91, 21.562], [3.714, 0.698, 19.408], [5.288, 4.359, 19.585], [8.865, 7.845, 23.389], [-0.132, 6.951, 17.303], [7.157, 0.422, 19.274], [5.363, 7.847, 23.376], [3.573, 5.725, 19.218], [3.615, 6.697, 22.946], [3.286, 10.01, 17.682], [5.363, 2.597, 23.386], [7.28, 1.838, 17.743], [0.111, 2.908, 21.561], [8.862, 5.403, 23.325], [7.121, 8.157, 21.564], [8.817, 8.334, 17.974], [8.86, 4.027, 21.854], [8.862, 2.595, 23.382], [3.262, 4.848, 17.443], [3.48, 3.983, 14.919], [7.134, 5.72, 19.255], [1.862, 4.028, 21.854], [8.794, 9.52, 19.677], [1.868, 7.846, 23.376], [1.832, 8.444, 18.082], [8.868, 0.154, 23.333], [8.956, 3.05, 18.058], [7.188, 7.136, 17.691], [1.863, 2.596, 23.381], [1.868, 9.279, 21.85], [7.121, 0.181, 21.376], [3.616, 5.432, 21.369], [5.57, 1.622, 19.574], [0.113, 1.443, 22.953], [1.87, 0.155, 23.318], [2.701, 2.664, 12.891], [9.538, 4.686, 13.742], [5.355, 9.572, 19.537], [5.567, 3.013, 17.906], [5.365, 4.028, 21.856], [7.112, 2.904, 21.562], [0.112, 6.694, 22.953], [8.87, 1.585, 19.583], [5.952, 3.321, 15.73], [7.112, 5.431, 21.372], [0.094, 5.644, 19.23], [3.696, 2.456, 18.372], [3.591, 7.394, 17.767], [0.111, 0.185, 21.372], [1.746, 7.915, 15.848], [5.372, 9.28, 21.851], [5.504, 8.222, 17.842], [0.101, 9.523, 17.782], [5.012, 3.213, 14.295], [2.305, 1.872, 16.333], [5.379, 6.844, 19.35], [0.019, 7.664, 15.632], [9.146, 1.852, 13.329], [8.738, 2.715, 15.863], [1.803, 1.567, 19.521], [8.945, 6.854, 19.43], [8.769, 9.862, 8.86], [0.125, 4.329, 17.714], [7.043, 7.795, 14.384], [3.485, 0.666, 16.331], [5.279, 7.5, 15.824], [1.884, 9.555, 19.747], [0.061, 1.816, 17.763], [0.85, 3.006, 14.762], [7.103, 1.012, 15.746], [9.646, 3.071, 14.461], [3.476, 6.35, 15.788], [10.14, 8.292, 11.418], [5.072, 4.094, 12.816]]}, "run_times": ["melt and quench of 2 cells with the learned potential PET-MAD, 64 runs (166 atoms): 2,985 to 5,822 s each on 4 vCPUs (AMD EPYC, Intel Xeon).", "r²SCAN relaxation, 128 runs (166 atoms): 103 to 894 s each on 16 vCPUs (AMD EPYC, Intel Xeon).", "HSE06 single point, 4 runs (166 atoms): 470 to 863 s each on 16 vCPUs (AMD EPYC, Intel Xeon)."]}